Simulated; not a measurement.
{"formula": "K2CuF4", "space_group": "Cmce", "property": "electronic permittivity and Born charges", "method": {"name": "HSE06 perturbation theory, with the ions held, on the structure from r²SCAN, in its magnetic order", "program": "dft", "known_error": "In our tests of HSE06 on 15 magnetic insulators, beside four in which it gave no value or didn't finish, the electronic permittivity was typically 6% from the measured one, and no crystal's mean error was much over 10%, except in two compounds of Eu, whose values were 20 and 51% too high."}, "notes": ["The indices and the reflectance, at normal incidence, hold well below the gap and above the vibrations, and the polarisability is by Clausius and Mossotti's relation. A single permittivity is a mean over directions, and the single index and the reflectance follow from the mean electronic permittivity. The principal indices are listed lowest first, and the birefringence is their spread.", "Tensors have x along a and y in the plane of a and b, and a Born tensor is that of the atom at its site's listed position, with a row for each direction of the field. An element's sites are numbered in the structure's order.", "The structure's stability wasn't tested in HSE06.", "The remaining notes are on the crystal's structure and ground state.", "r²SCAN can choose the wrong magnetic order, or give one to a crystal that really has none."], "caution": "Some of these results are doubtful; see the notes after them.", "values": {"electronic_permittivity": 2.09, "refractive_index": 1.45, "principal_refractive_indices": [1.442, 1.449, 1.449], "birefringence": 0.006, "reflectance_below_the_gap": 0.033, "electronic_polarisability_Å3_per_formula_unit": 6.89, "electronic_permittivity_tensor": [[2.08, 0, 0], [0, 2.1, 0], [0, 0, 2.1]], "born_charges_e": [{"site": "K", "mean": 1.18, "tensor": [[1.21, 0, 0], [0, 1.16, -0.02], [0, 0.02, 1.16]]}, {"site": "Cu", "mean": 2.03, "tensor": [[1.97, 0, 0], [0, 2.06, 0.16], [0, 0.16, 2.06]]}, {"site": "F1", "mean": -1.08, "tensor": [[-1.45, 0, 0], [0, -0.9, 0.02], [0, 0.02, -0.9]]}, {"site": "F2", "mean": -1.11, "tensor": [[-0.75, 0, 0], [0, -1.29, -0.38], [0, -0.38, -1.29]]}]}, "structure": {"cell": {"a": 12.695, "b": 5.835, "c": 5.835}, "sites": [["K", "8d", 0.3584, 0, 0], ["Cu", "4a", 0, 0, 0], ["F", "8d", 0.1531, 0, 0], ["F", "8f", 0, 0.2304, 0.2304]], "relaxed_in": "r²SCAN", "starting_structure": "a measured one from the Crystallography Open Database"}, "ground_state": {"method": "r²SCAN", "program": "dft", "energy_above_hull_meV_per_atom": 0, "magnetic_order": "ferromagnetic", "kind_of_order_is_decided_in_this_method": false}, "notes_on_the_results": {"notes": ["Where the gap without exact exchange is narrow or closed, as it is here, HSE06's electronic permittivity can be far off.", "The remaining notes are on the crystal's structure and ground state.", "The magnetic order is undecided, since the lowest states are too close to rank with confidence.", "Without a U, the gap in r²SCAN of a compound with moments on an open d shell can be several times too narrow."]}, "run_times": {"this_property": ["HSE06 single point (14 atoms, 36 k-points, spin-polarised): 24 s on 16 vCPUs (AMD EPYC).", "HSE06 DFPT permittivity and Born charges with their ground state (14 atoms, 36 k-points, further k-points of its own for the field's response, spin-polarised): 6.0 min on 32 vCPUs (Intel Xeon).", "Together these used 3.3 vCPU-hours."]}}